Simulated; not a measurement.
{"formula": "RbAgRuBr6", "space_group": "C2", "property": "relaxed structure and formation energy", "method": {"name": "r²SCAN+rVV10", "program": "dft"}, "notes": ["A learned potential took the relaxation's first steps, and DFT finished it. No distortion of lower symmetry was looked for, except any that an order of spins or orbitals brings, so the crystal may be unstable against one.", "The hull is built from a list of measured and predicted phases of these elements, in the same method. Most of those were relaxed by a learned potential and then loosely by DFT, which in a few left the potential's cell as it was.", "In our tests the cohesive energies of 22 transition metals missed by 0.4 eV per atom on average, and a compound carries its elements' errors in proportion.", "A label such as Br1 counts that element's sites, in the structure's order.", "The formation energy is relative to bcc Rb, fcc Ag, hcp Ru and solid Br₂.", "Our list of phases has no other structure of this formula, so none was compared.", "Its gap is called direct or indirect in the zone of the magnetic cell, which is twice as large as the crystal's primitive cell and folds its bands.", "Without a U, the gap in r²SCAN+rVV10 of a compound with moments on an open d shell can be several times too narrow.", "The calculation leaves out spin–orbit coupling, which is strong on Ru, and can change or remove the moments, and with them the order and any gap.", "r²SCAN+rVV10 can choose the wrong magnetic order, or give one to a crystal that really has none."], "caution": "Some of these results are doubtful; see the notes after them.", "structure": {"cell": {"a": 7.191, "b": 11.698, "c": 7.161, "beta": 91.46}, "sites": [["Rb", "2a", 0, 0, 0], ["Ag", "2b", 0, 0.6842, 0.5], ["Ru", "2b", 0, 0.3323, 0.5], ["Br", "4c", 0.1472, 0.485, 0.6905], ["Br", "4c", 0.1713, 0.1866, 0.6916], ["Br", "4c", 0.2385, 0.821, 0.7245]], "relaxed_in": "r²SCAN+rVV10", "before_relaxation": {"source": "a calculated one from the Alexandria database", "space_group": "P312", "cell": {"a": 7.101, "c": 7.498}, "sites": [["Rb", "1a", 0, 0, 0], ["Ag", "1d", "1/3", "2/3", 0.5], ["Ru", "1f", "2/3", "1/3", 0.5], ["Br", "6l", 0.3859, 0.0366, 0.6926]]}}, "values": {"formation_energy_eV_per_atom": -0.698, "energy_above_hull_meV_per_atom": 81, "cohesive_energy_eV_per_atom": 2.87, "band_gap_eV": 0.29, "gap_is_direct": false, "least_direct_gap_eV": 0.32, "density_g_per_cm3": 4.27, "volume_Å3_per_atom": 33.45, "magnetic_order": "antiferromagnetic", "kind_of_order_is_decided_in_this_method": true, "net_moment_μB_per_formula_unit": 0.0, "dimensions_of_bonding": 3, "is_polar": true, "nearest_neighbours_Å": {"Ru–Br": 2.47, "Ag–Br": 2.76, "Rb–Br": 3.33}, "neighbours": {"Rb": "6 Br (2 at 3.33, 2 at 3.36 and 2 at 3.37 Å) [RbBr₆ octahedron, angles 80 to 103°]", "Ag": "6 Br (2 at 2.76, 2 at 2.82 and 2 at 2.89 Å) [AgBr₆ octahedron, angles 72 to 111°]", "Ru": "6 Br (2 at 2.47, 2 at 2.49 and 2 at 2.51 Å) [RuBr₆ octahedron, angles 87 to 94°]", "Br1": "1 Ru at 2.47 Å, 1 Ag at 2.89 Å (Ru–Br–Ag 100°) and 1 Rb at 3.33 Å", "Br2": "1 Ru at 2.49 Å, 1 Ag at 2.76 Å (Ru–Br–Ag 99°) and 1 Rb at 3.36 Å", "Br3": "1 Ru at 2.51 Å, 1 Ag at 2.82 Å (Ru–Br–Ag 97°) and 1 Rb at 3.37 Å"}, "shortest_distances_of_other_pairs_Å": {"Ag–Ru": 3.99}, "lowest_mixture_of_other_formulas": [{"formula": "Rb2RuBr6", "space_group": "I4/mmm", "share_of_atoms": 0.5, "formation_energy_eV_per_atom": -1.167, "structure_is_from": "Alexandria"}, {"formula": "Ag5Br6", "space_group": "C2/m", "share_of_atoms": 0.244, "formation_energy_eV_per_atom": -0.418, "structure_is_from": "Alexandria"}, {"formula": "RuBr4", "space_group": "Pbca", "share_of_atoms": 0.167, "formation_energy_eV_per_atom": -0.344, "structure_is_by_analogy": true}, {"formula": "RuBr3", "space_group": "Pmmn", "share_of_atoms": 0.089, "formation_energy_eV_per_atom": -0.405, "structure_is_from": "the Materials Project"}], "energy_above_that_mixture_meV_per_atom": 81}, "notes_on_the_results": {"notes": ["The crystal's relaxation began in space group P312 with 9 atoms in the primitive cell, and didn't keep that symmetry.", "Through its 6 Br, Ag shares edges with 3 Ru. Through its 6 Br, Ru shares edges with 3 Ag. That count leaves out Rb."], "on_the_method": {"known_error": "On compounds with a large volume per atom in our tests, it missed measured formation enthalpies by 0.06 eV per atom and volumes by 1.7% on average. Its competing phases and elements may have used any of our builds. Put on one zero, their energies agreed within 0.13 meV per atom in nine of ten, but about one magnetic run in fifty ended in another state."}}, "run_times": {"relaxation_and_ground_state": ["The learned potential PET-MAD, first guess at the structure, which DFT may not use (9 atoms): 13 s on 4 vCPUs (Intel Xeon).", "r²SCAN+rVV10 single point, 6 runs (9 atoms): from 12 s (81 k-points, light settings) to 38 s (150 k-points, spin-polarised) on 4 vCPUs (Intel Xeon), summing to 2.3 min.", "r²SCAN+rVV10 single point, 8 runs (spin-polarised): from 13 s (18 atoms, 50 k-points, light settings) to 96 s (36 atoms, 24 k-points, light settings) on 16 vCPUs, summing to 4.2 min.", "r²SCAN+rVV10 relaxation, 2 runs (spin-polarised): 19 s (9 atoms, 150 k-points, 6 steps) and 2.1 min (18 atoms, 36 k-points, 11 steps) on 16 vCPUs (Intel Xeon).", "r²SCAN+rVV10 single point with band energies, 2 runs (18 atoms, 96 k-points, spin-polarised): 68 s (bands at 30 k-points) and 1.9 min (bands at 88 k-points) on 16 vCPUs.", "Together these used 2.8 vCPU-hours."]}}